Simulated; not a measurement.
{"subject": "A step of wet etching: the Si–Ge bond of SiH₃–GeH₃, attacked in water by HF, with 3 further water molecules", "context": "The cluster is a free molecule that stands for one site of SiGe, with no lattice to hold it. The etchant is met in dilute HF. Clusters and etchants are crossed systematically, so this needn't be a workable etch, and one step's rate isn't a film's etch rate.", "cluster_smiles": "[SiH3:1][GeH3:2]", "etchant_smiles": "[FH:3]", "numbered_atoms": "1 is the centre, 2 leaves it, and 3 or an atom like it attacks. Protons on N, O, S and halogens are free to move, so the names are of the starting forms.", "total_charge": 0, "method": {"search": "A learned potential (OrbMol-v2), with a correction for the solvent that we fitted to DFT, searched at random for the complexes, intermediates and saddles, with protons passing directly or by way of the other molecules. It kept only paths on which the named etchant breaks the named bond, though a water may bind the centre too, and which leave the cluster's other bonds whole. So an attack by another of the molecules, on another bond or on a capping group may be faster. Most of that search ran on a quicker network that we taught to copy the potential, which then refined the lowest. All structures are closed shells, so no path by way of radicals, or of the solid's own electrons and holes, was searched.", "structures_and_vibrations": "B3LYP-D4 in PySCF, in a C-PCM continuum of water with SMD's radii (but at least 2 Å for metals), then converged the lowest candidates, followed each saddle downhill to both its ends by relaxations in short steps, and gave the vibrations, by differences of its forces. Its basis is def2-SVP on H to F, and def2-TZVP on heavier atoms without the main groups' f functions, with diffuse functions on N, chalcogens and halogens. Every structure, vibration and energy here is from DFT or beyond. ", "energies": "Final energies are single points by PySCF, in the def2-TZVPD basis with density fitting, in SMD's continuum of water at 25 °C, with SMD18's radii for Br and I and at least 2 Å for each metal. Elements past Kr have def2's scalar-relativistic core potentials, and there is no other relativity, no spin–orbit coupling and no counterpoise correction. The second continuum is C-PCM, with 1.2 times the van der Waals radii (1.32 Å for H, and at least 2.4 Å for metals) and no surface tensions. The values in a vacuum are on the same structures. There most ions with two or more negative charges don't bind their last electrons, which only the basis holds in. CCSD(T) is a composite estimate of its basis limit in a vacuum, with ωB97M-V's solvation energy added: Hartree–Fock in quadruple zeta, MP2's correlation extrapolated from triple and quadruple zeta (both by PySCF), and Psi4's DLPNO-CCSD(T) less its local MP2 in triple zeta, with its normal cut-offs, but for a tight one on pairs and looser ones on triples. The bases are jun-cc-pV(n+d)Z for H, B to F and Al to Cl, cc-pwCVnZ for the d block, and aug-cc-pwCVnZ less its highest diffuse shell for the heavier p block, with core potentials from Cu on. The d block's outer cores and the heavier p block's d shells are correlated, and other cores are frozen. On 14 small reactions of ours, the local approximation was 0.014 eV (0.6% of their mean size) from canonical CCSD(T) on average, and at most 0.04 eV (3%), and bound every complex a little too weakly.", "charges_and_bond_orders": "Charges, Wiberg's bond orders (both in intrinsic atomic orbitals) and frontier levels are ωB97M-V's in SMD. Atoms are numbered by their lines in that point's own structure, and angles are in degrees.", "free_energies": "A free energy adds to each method's energy the zero-point and thermal terms of a rigid rotor and harmonic oscillator, with Grimme's free-rotor entropy for soft modes, at 1 mol/L. Each state is the lowest arrangement that was found for it, with no symmetry number or entropy of conformers, so values are for one bond. Changes of conformer and of hydrogen bonds, the moves of protons away from an intermediate's centre or within the reactants' and products' complexes, and a metal's uptake of water are all taken to be fast.", "barriers_and_rates": "The barrier is the largest rise in free energy along the path, from the separate reactants, their complex, or any intermediate that is reached before that rise's top. B3LYP-D4, with estimated thermal terms, judges which minima off the path are so reached. But where such a minimum seemed deep enough to raise the barrier, and its way in lay within about 30 kJ/mol of that top, ωB97M-V at 25 °C settles it for all methods. Every method's barrier is along the path that is lowest by ωB97M-V, which needn't be its own lowest. Rates are Eyring's, with no tunnelling or recrossing. The continuum is that of pure water at 25 °C at every temperature, which is a rough stand-in for a hot or concentrated bath, and its own entropy is counted in the energy. Bringing molecules together costs a gas's entropy here, so a barrier from the separate reactants probably grows too fast with temperature, by roughly 15 kJ/mol in 100 K, and these rates give no reliable activation energy."}, "known_errors": "These calculations missed their check against measurements, in every method. On 31 measured rates of molecules in water, ωB97M-V's barriers are 13 kJ/mol (17%) off on average, which is over a hundredfold in rate. It orders 49 of 53 clearly different pairs of molecules' rates rightly, but its differences are about as far off as the measured ones are large. Against 19 etch rates of Si, Ge and their compounds, each taken as one site's barrier, it's 27 kJ/mol (30%) off, and orders only 16 of 21 clear pairs rightly, so it doesn't predict selectivities. Its 22 activation energies are 30 kJ/mol (51%) too low on average. No molecule tested an oxidation, fluoride's attack on Si, or any bond of Si or Ge but Si–O, and nothing tested HfO₂, ZrO₂, a low-k film or any III–V compound but AlN. For bonds of Ge, ωB97M-V rightly makes SiGe slower than Si in TMAH, but with a barrier 40 kJ/mol (46%) too high. That of Ge in H₂O₂ is 57 (83%) too high, which wrongly makes it slower than Si there, though it really etches far faster. In our own tests, three new searches in place of the one, with an earlier and less thorough way of following them up, moved 102 barriers by 4 kJ/mol (6%) on average, 13 of them by over 10, and by at most 26. Converging and vibrating the structures again in a triple-zeta basis on every atom moved 21 smaller cases' barriers by 1.2 kJ/mol (1.4%) on average, and by at most 4. The forces leave out the grid's response. Adding it, on a finer grid, moved 34 structures' free energies by 0.3 kJ/mol on average (0.4% of a typical barrier), and by at most 3.", "separate_reactants": {"about": "The zero of every level is the cluster alone at 1 mol/L, and the etchant together with its waters at 1 mol/L, each in the continuum.", "cluster": {"centre": "Si1", "centre's_charge": 0.43, "centre's_neighbours": [{"atoms": "Si1–Ge2", "group": "GeH₃, which leaves", "length_ang": 2.39, "bond_order": 1.01, "charge": 0.23}, {"atoms": "Si1–H3", "group": "H", "length_ang": 1.486, "bond_order": 0.96, "charge": -0.13, "angle_from_the_leaving_atom": 110}, {"atoms": "Si1–H4", "group": "H", "length_ang": 1.486, "bond_order": 0.96, "charge": -0.13, "angle_from_the_leaving_atom": 110}, {"atoms": "Si1–H5", "group": "H", "length_ang": 1.486, "bond_order": 0.96, "charge": -0.13, "angle_from_the_leaving_atom": 110}], "highest_filled_eV": -10.049, "lowest_empty_eV": 1.314}, "etchant_with_its_waters": {"molecules": "HF + 3 H₂O", "highest_filled_eV": -11.694}}, "mechanism": "associative: the centre takes a new group, and the bond breaks afterwards", "lowest_path_found": [{"point": "the reactants' complex", "molecules": "GeSiH₆ + HF + 3 H₂O", "free_energy_at_25_C_kJ_per_mol": {"ωB97M-V": 29.4, "PBE0-D3(BJ)": 28.0, "r²SCAN-D4": 29.3, "LC-ωPBE-D3(BJ)": 28.7, "CCSD(T)": 31.0, "ωB97M-V in C-PCM": 39.9}, "energy_without_thermal_terms_by_ωB97M-V_kJ_per_mol": -16.2, "centre": "Si1", "centre's_charge": 0.43, "centre's_neighbours": [{"atoms": "Si1–Ge2", "group": "GeH₃, which leaves", "length_ang": 2.389, "bond_order": 1.01, "charge": 0.22}, {"atoms": "Si1–H7", "group": "H", "length_ang": 1.487, "bond_order": 0.96, "charge": -0.13, "angle_from_the_leaving_atom": 110}, {"atoms": "Si1–H8", "group": "H", "length_ang": 1.486, "bond_order": 0.96, "charge": -0.13, "angle_from_the_leaving_atom": 110}, {"atoms": "Si1–H9", "group": "H", "length_ang": 1.483, "bond_order": 0.96, "charge": -0.13, "angle_from_the_leaving_atom": 111}]}, {"point": "saddle 1", "what": "Between the two ends of its descents, Si1–F3 forms, H13 moves from F3 to O6 and H18 moves from O6 to O4.", "unstable_mode_per_cm": "32i", "that_mode_mostly_changes": ["F3–H13"], "free_energy_at_25_C_kJ_per_mol": {"ωB97M-V": 80.0, "PBE0-D3(BJ)": 77.9, "r²SCAN-D4": 73.2, "CCSD(T)": 90.0, "ωB97M-V in C-PCM": 89.9}, "energy_without_thermal_terms_by_ωB97M-V_kJ_per_mol": 32.7, "centre": "Si1", "centre's_charge": 0.72, "centre's_neighbours": [{"atoms": "Si1–Ge2", "group": "GeH₃, which leaves", "length_ang": 2.518, "bond_order": 0.8, "charge": 0.03}, {"atoms": "Si1–F3", "group": "F", "length_ang": 1.861, "bond_order": 0.31, "charge": -0.66, "hydrogen_bonds_accepted": 1, "angle_from_the_leaving_atom": 179}, {"atoms": "Si1–H7", "group": "H", "length_ang": 1.493, "bond_order": 0.88, "charge": -0.21, "angle_from_the_leaving_atom": 91}, {"atoms": "Si1–H8", "group": "H", "length_ang": 1.488, "bond_order": 0.91, "charge": -0.19, "angle_from_the_leaving_atom": 92}, {"atoms": "Si1–H9", "group": "H", "length_ang": 1.487, "bond_order": 0.91, "charge": -0.18, "angle_from_the_leaving_atom": 93}], "other_changing_bonds": [{"atoms": "F3–H13", "length_ang": 2.56, "bond_order": 0}, {"atoms": "O4–H18", "length_ang": 1.034, "bond_order": 0.64}, {"atoms": "O6–H18", "length_ang": 1.519, "bond_order": 0.19}]}, {"point": "intermediate 1", "what": "an adduct", "molecules": "GeSiH₆F⁻ + H₃O⁺ + 2 H₂O", "free_energy_at_25_C_kJ_per_mol": {"ωB97M-V": 77.9, "PBE0-D3(BJ)": 76.0, "r²SCAN-D4": 72.6, "LC-ωPBE-D3(BJ)": 83.5, "CCSD(T)": 88.9, "ωB97M-V in C-PCM": 90.0}, "energy_without_thermal_terms_by_ωB97M-V_kJ_per_mol": 28.3, "centre": "Si1", "centre's_charge": 0.71, "centre's_neighbours": [{"atoms": "Si1–Ge2", "group": "GeH₃, which leaves", "length_ang": 2.53, "bond_order": 0.78, "charge": 0.02}, {"atoms": "Si1–F3", "group": "F", "length_ang": 1.856, "bond_order": 0.31, "charge": -0.67, "hydrogen_bonds_accepted": 1, "angle_from_the_leaving_atom": 177}, {"atoms": "Si1–H7", "group": "H", "length_ang": 1.488, "bond_order": 0.9, "charge": -0.19, "angle_from_the_leaving_atom": 90}, {"atoms": "Si1–H8", "group": "H", "length_ang": 1.488, "bond_order": 0.9, "charge": -0.19, "angle_from_the_leaving_atom": 90}, {"atoms": "Si1–H9", "group": "H", "length_ang": 1.485, "bond_order": 0.91, "charge": -0.17, "angle_from_the_leaving_atom": 94}]}, {"point": "saddle 2", "what": "Between the two ends of its descents, Si1–Ge2 breaks, H15 moves from O4 to O6 and H18 moves from O6 to Ge2.", "unstable_mode_per_cm": "466i", "that_mode_mostly_changes": ["O4–H15", "O6–H15"], "free_energy_at_25_C_kJ_per_mol": {"ωB97M-V": 85.1, "PBE0-D3(BJ)": 89.1, "r²SCAN-D4": 82.4, "LC-ωPBE-D3(BJ)": 101.2, "CCSD(T)": 95.4, "ωB97M-V in C-PCM": 94.0}, "energy_without_thermal_terms_by_ωB97M-V_kJ_per_mol": 56.8, "centre": "Si1", "centre's_charge": 1.03, "centre's_neighbours": [{"atoms": "Si1–Ge2", "group": "GeH₃, which leaves", "length_ang": 3.327, "bond_order": 0.16, "charge": -0.33}, {"atoms": "Si1–F3", "group": "F", "length_ang": 1.651, "bond_order": 0.57, "charge": -0.61, "hydrogen_bonds_accepted": 0, "angle_from_the_leaving_atom": 169}, {"atoms": "Si1–H7", "group": "H", "length_ang": 1.474, "bond_order": 0.92, "charge": -0.17, "angle_from_the_leaving_atom": 79}, {"atoms": "Si1–H8", "group": "H", "length_ang": 1.475, "bond_order": 0.91, "charge": -0.17, "angle_from_the_leaving_atom": 65}, {"atoms": "Si1–H9", "group": "H", "length_ang": 1.474, "bond_order": 0.92, "charge": -0.17, "angle_from_the_leaving_atom": 83}], "other_changing_bonds": [{"atoms": "O4–H15", "length_ang": 1.231, "bond_order": 0.4}, {"atoms": "O6–H15", "length_ang": 1.187, "bond_order": 0.44}, {"atoms": "O6–H18", "length_ang": 1.025, "bond_order": 0.68}]}, {"point": "the products' complex", "molecules": "SiH₅OF + GeH₄ + 2 H₂O", "free_energy_at_25_C_kJ_per_mol": {"ωB97M-V": -50.1, "PBE0-D3(BJ)": -27.7, "r²SCAN-D4": -35.6, "LC-ωPBE-D3(BJ)": -40.5, "CCSD(T)": -43.6, "ωB97M-V in C-PCM": -42.5}, "energy_without_thermal_terms_by_ωB97M-V_kJ_per_mol": -89.0, "centre": "Si1", "centre's_charge": 1.06, "centre's_neighbours": [{"atoms": "Si1–Ge2", "group": "GeH₄, which leaves", "length_ang": 4.432, "bond_order": 0, "charge": 0.39}, {"atoms": "Si1–F3", "group": "F", "length_ang": 1.68, "bond_order": 0.52, "charge": -0.65, "hydrogen_bonds_accepted": 0}, {"atoms": "Si1–O6", "group": "OH₂", "length_ang": 2.28, "bond_order": 0.23, "charge": -0.75, "hydrogen_bonds_accepted": 0}, {"atoms": "Si1–H7", "group": "H", "length_ang": 1.476, "bond_order": 0.91, "charge": -0.19}, {"atoms": "Si1–H8", "group": "H", "length_ang": 1.473, "bond_order": 0.91, "charge": -0.19}, {"atoms": "Si1–H9", "group": "H", "length_ang": 1.476, "bond_order": 0.92, "charge": -0.18}]}], "barrier": {"at_25_C_kJ_per_mol": {"ωB97M-V": 85.1, "PBE0-D3(BJ)": 89.1, "r²SCAN-D4": 82.4, "LC-ωPBE-D3(BJ)": 101.2, "CCSD(T)": 95.4, "ωB97M-V in C-PCM": 94.0}, "range_over_the_methods_kJ_per_mol": 18.8, "that_range_as_percent_of_ωB97M-V's_barrier": 22, "by_ωB97M-V_it_runs": "from the separate reactants to saddle 2", "its_parts_by_ωB97M-V_kJ_per_mol": {"energy_in_a_vacuum": 153.1, "the_continuum": -96.3, "zero_point_energy": -8.0, "thermal_enthalpy": 4.6, "minus_T_times_entropy": 31.7}, "the_same_rise_by_the_structures'_B3LYP-D4_kJ_per_mol": 100.1}, "rates": [{"celsius": 25, "barrier_by_ωB97M-V_kJ_per_mol": 85.1, "log10_of_the_rate_per_second_with_1_mol_per_L_of_etchant": {"ωB97M-V": -2.1, "PBE0-D3(BJ)": -2.8, "r²SCAN-D4": -1.6, "LC-ωPBE-D3(BJ)": -4.9, "CCSD(T)": -3.9, "ωB97M-V in C-PCM": -3.7}, "log10_of_the_dilute_rate_constant_from_the_separate_reactants_by_ωB97M-V_L_per_mol_s": -2.1}, {"celsius": 80, "barrier_by_ωB97M-V_kJ_per_mol": 92.2, "log10_of_the_rate_per_second_with_1_mol_per_L_of_etchant": {"ωB97M-V": -0.8, "PBE0-D3(BJ)": -1.4, "r²SCAN-D4": -0.4, "LC-ωPBE-D3(BJ)": -3.2, "CCSD(T)": -2.3, "ωB97M-V in C-PCM": -2.1}}], "another_path": {"mechanism": "associative: the centre takes a new group, and the bond breaks afterwards", "points": ["the reactants' complex", "saddle 1", "intermediate 1", {"point": "held point 1", "what": "No lower saddle was found for this part, in which Si1–Ge2 breaks. In its place this is the structure relaxed with Si1–Ge2 held apart, from which DFT falls to the bonded side when it's let go.", "force_left_on_that_bond_eV_per_ang": 0.08, "free_energy_at_25_C_kJ_per_mol": {"ωB97M-V": 88.2, "PBE0-D3(BJ)": 93.4, "r²SCAN-D4": 86.9, "LC-ωPBE-D3(BJ)": 107.8, "CCSD(T)": 98.4, "ωB97M-V in C-PCM": 99.8}, "energy_without_thermal_terms_by_ωB97M-V_kJ_per_mol": 50.3, "centre": "Si1", "centre's_charge": 1.08, "centre's_neighbours": [{"atoms": "Si1–Ge2", "group": "GeH₃, which leaves", "length_ang": 3.907, "bond_order": 0.05, "charge": -0.36}, {"atoms": "Si1–F3", "group": "F", "length_ang": 1.637, "bond_order": 0.6, "charge": -0.6, "hydrogen_bonds_accepted": 0, "angle_from_the_leaving_atom": 164}, {"atoms": "Si1–H7", "group": "H", "length_ang": 1.475, "bond_order": 0.92, "charge": -0.17, "angle_from_the_leaving_atom": 88}, {"atoms": "Si1–H8", "group": "H", "length_ang": 1.476, "bond_order": 0.92, "charge": -0.17, "angle_from_the_leaving_atom": 59}, {"atoms": "Si1–H9", "group": "H", "length_ang": 1.476, "bond_order": 0.92, "charge": -0.17, "angle_from_the_leaving_atom": 75}]}, {"point": "intermediate 2", "what": "an intermediate with the bond broken and a new group on the centre", "molecules": "SiH₃F + GeH₃⁻ + H₃O⁺ + 2 H₂O", "free_energy_at_25_C_kJ_per_mol": {"ωB97M-V": 75.3, "PBE0-D3(BJ)": 81.3, "r²SCAN-D4": 77.1, "LC-ωPBE-D3(BJ)": 93.4, "CCSD(T)": 83.6, "ωB97M-V in C-PCM": 85.2}, "energy_without_thermal_terms_by_ωB97M-V_kJ_per_mol": 41.2, "centre": "Si1", "centre's_charge": 1.06, "centre's_neighbours": [{"atoms": "Si1–Ge2", "group": "GeH₃, which leaves", "length_ang": 3.652, "bond_order": 0.05, "charge": -0.27}, {"atoms": "Si1–F3", "group": "F", "length_ang": 1.647, "bond_order": 0.58, "charge": -0.61, "hydrogen_bonds_accepted": 0, "angle_from_the_leaving_atom": 163}, {"atoms": "Si1–H7", "group": "H", "length_ang": 1.475, "bond_order": 0.92, "charge": -0.18, "angle_from_the_leaving_atom": 68}, {"atoms": "Si1–H8", "group": "H", "length_ang": 1.476, "bond_order": 0.92, "charge": -0.17, "angle_from_the_leaving_atom": 92}, {"atoms": "Si1–H9", "group": "H", "length_ang": 1.475, "bond_order": 0.92, "charge": -0.17, "angle_from_the_leaving_atom": 67}], "imaginary_modes_counted_as_real_per_cm": ["56i"]}, {"point": "saddle 3", "what": "Between the two ends of its descents, H18 moves from O6 to Ge2.", "unstable_mode_per_cm": "493i", "that_mode_mostly_changes": ["Ge2–H18", "O6–H18"], "free_energy_at_25_C_kJ_per_mol": {"ωB97M-V": 72.5, "PBE0-D3(BJ)": 78.1, "r²SCAN-D4": 72.1, "LC-ωPBE-D3(BJ)": 88.3, "CCSD(T)": 80.4, "ωB97M-V in C-PCM": 79.4}, "energy_without_thermal_terms_by_ωB97M-V_kJ_per_mol": 42.9, "note": "By ωB97M-V, with the thermal terms, it lies under a neighbouring minimum, and so is no barrier from that side.", "centre": "Si1", "centre's_charge": 1.07, "centre's_neighbours": [{"atoms": "Si1–Ge2", "group": "GeH₃, which leaves", "length_ang": 3.669, "bond_order": 0.04, "charge": -0.19}, {"atoms": "Si1–F3", "group": "F", "length_ang": 1.644, "bond_order": 0.58, "charge": -0.61, "hydrogen_bonds_accepted": 0, "angle_from_the_leaving_atom": 163}, {"atoms": "Si1–H7", "group": "H", "length_ang": 1.475, "bond_order": 0.92, "charge": -0.17, "angle_from_the_leaving_atom": 66}, {"atoms": "Si1–H8", "group": "H", "length_ang": 1.475, "bond_order": 0.92, "charge": -0.17, "angle_from_the_leaving_atom": 68}, {"atoms": "Si1–H9", "group": "H", "length_ang": 1.476, "bond_order": 0.92, "charge": -0.17, "angle_from_the_leaving_atom": 92}], "other_changing_bonds": [{"atoms": "Ge2–H18", "length_ang": 1.967, "bond_order": 0.42}, {"atoms": "O6–H18", "length_ang": 1.143, "bond_order": 0.49}], "other_imaginary_modes_counted_as_real_per_cm": ["34i"]}, "the products' complex"], "barrier_at_25_C_kJ_per_mol": {"ωB97M-V": 88.2, "PBE0-D3(BJ)": 93.4, "r²SCAN-D4": 86.9, "LC-ωPBE-D3(BJ)": 107.8, "CCSD(T)": 98.4, "ωB97M-V in C-PCM": 99.8}}, "net_reaction": {"about": "That bond's reaction with the neutral reagent, between separate molecules in the continuum with no explicit water, each at 1 mol/L but for water, which is pure. Against eight measured equilibria, ωB97M-V's net reactions are 28 kJ/mol (109%) too favourable for the four in which HF replaces a borate's OH, and 6 (47%) off on average for the rest. Against the NBS tables (Wagman et al., J. Phys. Chem. Ref. Data 11, Suppl. 2, 1982), ωB97M-V in SMD hydrates a lone HF 14 kJ/mol (43%) too weakly, and a water 4 kJ/mol (16%) too strongly, which by itself makes the side with HF too high.", "smiles": "F + [SiH3][GeH3] >> F[SiH3] + [GeH4]", "free_energy_at_25_C_kJ_per_mol": {"ωB97M-V": -100.3, "PBE0-D3(BJ)": -81.8, "r²SCAN-D4": -96.2, "LC-ωPBE-D3(BJ)": -90.6, "CCSD(T)": -96.5, "ωB97M-V in C-PCM": -101.6}, "energy_without_thermal_terms_by_ωB97M-V_kJ_per_mol": -94.6}, "starts_in_the_search": 8755, "series": ["Si–GeH₃, with H or GeH₃ on the centre, in which what changes is the number of GeH₃ groups on the centre", "Si–GeH₃, with H or OH on the centre, in which what changes is the number of OH groups on the centre", "Si–GeH₃, with H or F on the centre, in which what changes is the number of F groups on the centre", "MH₃–M′H₃, in which what changes is the elements M and M′", "SiH₃–GeH₃ with each etchant"], "structures_ang": {"the separate cluster": ["Si -0.064 -1.006 -0.659", "Ge 0.063 0.990 0.649", "H -1.444 -1.201 -1.174", "H 0.865 -0.924 -1.816", "H 0.305 -2.189 0.162", "H -0.323 2.220 -0.197", "H 1.495 1.201 1.182", "H -0.896 0.911 1.854"], "the reactants' complex": ["Si -1.886 0.853 1.002", "Ge -0.903 -0.873 2.329", "F 1.439 2.056 -1.459", "O 0.893 -1.677 -0.972", "O 0.021 0.106 -2.886", "O 2.111 0.410 0.176", "H -3.337 0.588 0.818", "H -1.730 2.170 1.675", "H -1.245 0.923 -0.333", "H -0.918 -2.218 1.572", "H -1.686 -1.055 3.646", "H 0.560 -0.538 2.685", "H 0.421 -0.031 -3.759", "H 0.501 -1.136 -1.701", "H 0.139 -2.007 -0.460", "H 1.664 -0.426 -0.145", "H 0.488 0.881 -2.512", "H 1.743 0.582 1.058", "H 1.725 1.393 -0.734"], "saddle 1": ["Si -0.647 -0.547 1.392", "Ge -1.641 -2.834 1.742", "F 0.068 1.146 1.099", "O 1.642 1.739 -2.327", "O 2.370 1.599 0.021", "O -0.849 1.252 -2.072", "H -1.394 -0.387 0.109", "H 0.739 -1.086 1.371", "H -1.230 -0.027 2.657", "H -1.191 -3.601 3.036", "H -3.204 -2.908 1.856", "H -1.353 -3.899 0.626", "H -0.972 0.802 -1.214", "H 1.759 2.648 -2.654", "H 2.013 1.685 -1.307", "H 1.515 1.397 0.500", "H 2.951 0.837 0.174", "H 0.627 1.548 -2.277", "H -1.203 0.634 -2.733"], "intermediate 1": ["Si 0.749 -1.218 -0.836", "Ge -0.710 -2.677 0.629", "F 1.785 -0.074 -1.866", "O -0.869 2.299 -0.070", "O 1.392 2.377 -1.083", "O -0.877 0.871 2.041", "H 1.429 -0.673 0.370", "H -0.460 -0.549 -1.386", "H 1.342 -2.373 -1.558", "H -0.031 -3.708 1.598", "H -1.824 -3.555 -0.042", "H -1.579 -1.846 1.655", "H 0.107 2.334 -0.521", "H 1.418 2.988 -1.837", "H -0.855 1.694 0.770", "H 1.599 1.472 -1.448", "H -1.480 1.892 -0.710", "H 0.017 0.801 2.415", "H -1.151 -0.052 1.879"], "saddle 2": ["Si 0.303 -2.526 -0.539", "Ge -2.305 -1.414 1.202", "F 1.429 -3.332 -1.439", "O 1.257 1.142 -0.881", "O 2.011 3.646 -1.184", "O 0.053 0.845 1.193", "H -0.234 -1.498 -1.449", "H -0.676 -3.563 -0.163", "H 1.068 -1.978 0.597", "H -2.460 -2.656 2.182", "H -3.282 -1.945 0.068", "H -3.369 -0.478 1.931", "H 1.512 4.255 -0.615", "H 0.692 0.919 -1.639", "H 0.619 1.003 0.162", "H 2.940 3.781 -0.935", "H 1.538 2.103 -0.996", "H -0.605 0.062 1.124", "H -0.489 1.632 1.382"], "the products' complex": ["Si -1.012 -1.869 -0.945", "Ge -1.366 2.233 0.696", "F -2.362 -1.477 -1.866", "O 1.697 -0.142 1.432", "O 1.928 1.299 -0.905", "O 0.771 -2.432 0.361", "H -0.019 -0.987 -1.589", "H -1.507 -1.478 0.386", "H -0.921 -3.310 -1.251", "H -1.571 1.429 -0.598", "H -2.640 3.039 1.009", "H -0.181 3.199 0.515", "H 1.153 -1.614 0.786", "H 0.963 0.252 1.929", "H -1.072 1.271 1.860", "H 1.345 0.825 -1.520", "H 1.505 2.166 -0.796", "H 1.785 0.427 0.628", "H 1.504 -2.831 -0.134"], "held point 1": ["Si -1.747 1.716 0.191", "Ge -0.986 -2.025 -0.639", "F -2.386 3.086 0.818", "O 1.120 0.165 -1.997", "O 2.309 0.814 0.085", "O 1.199 -0.530 1.932", "H -0.327 2.005 -0.080", "H -1.920 0.667 1.214", "H -2.504 1.427 -1.043", "H -0.789 -3.546 -1.083", "H -2.549 -2.150 -0.349", "H -0.562 -2.295 0.890", "H 1.818 0.548 -0.831", "H 1.689 -0.356 -2.587", "H 1.847 0.290 0.856", "H 2.151 1.762 0.243", "H 0.408 -0.475 -1.679", "H 0.541 -1.134 1.523", "H 0.686 0.030 2.537"], "intermediate 2": ["Si -0.538 -1.395 -1.764", "Ge -0.979 -1.280 1.860", "F -0.106 -1.026 -3.310", "O 2.832 0.504 0.144", "O -0.727 2.633 -0.495", "O 0.670 1.373 1.298", "H -1.387 -0.267 -1.337", "H -1.261 -2.677 -1.875", "H 0.740 -1.492 -1.035", "H -2.487 -1.377 2.352", "H -0.451 -2.565 2.633", "H -1.229 -2.036 0.466", "H -1.315 3.306 -0.115", "H 2.606 -0.274 -0.393", "H 0.116 0.500 1.559", "H -1.320 2.005 -0.939", "H 3.207 1.141 -0.487", "H 0.113 1.874 0.607", "H 1.517 1.051 0.833"], "saddle 3": ["Si 0.899 -1.684 -1.329", "Ge -2.307 -0.770 0.203", "F 2.489 -1.707 -1.745", "O 1.608 0.415 2.210", "O 0.323 2.607 -1.214", "O -0.473 1.581 1.081", "H 0.887 -1.749 0.145", "H 0.380 -0.412 -1.867", "H 0.314 -2.875 -1.974", "H -3.608 -0.597 -0.680", "H -2.856 -1.862 1.208", "H -1.541 -1.773 -0.772", "H 1.098 3.188 -1.141", "H 1.568 0.418 3.180", "H 0.318 1.139 1.526", "H 0.609 1.885 -1.798", "H 1.621 -0.525 1.965", "H -1.186 0.738 0.784", "H -0.141 1.984 0.217"]}, "run_times": ["search by a learned potential (OrbMol-v2) plus a model of solvation, 2 runs (11 to 19 atoms): 238 to 1,589 s each on 16 vCPUs (AMD EPYC).", "convergence of saddles, with the descents to their ends, by B3LYP-D4 in C-PCM water, in PySCF, 4 runs (19 atoms): 274 to 545 s each on 4 vCPUs (AMD EPYC, Intel Xeon).", "relaxation of the lowest candidates by B3LYP-D4 in C-PCM water, in PySCF, 9 runs (2 to 19 atoms): 12 to 487 s each on 4 vCPUs (AMD EPYC).", "vibrations by B3LYP-D4 in C-PCM water, in PySCF, 8 runs (19 atoms): 213 to 413 s each on 16 vCPUs (AMD EPYC, Intel Xeon).", "search by a learned potential (OrbMol-v2) plus a model of solvation, 4 runs (2 to 8 atoms): 11 to 20 s each on 4 vCPUs (AMD EPYC).", "vibrations by B3LYP-D4 in C-PCM water, in PySCF, 5 runs (2 to 11 atoms): 7 to 113 s each on 4 vCPUs (AMD EPYC).", "def2-TZVPD single points in PySCF, in four functionals in SMD water, and in ωB97M-V also in C-PCM and a vacuum, 13 runs (2 to 19 atoms): 11 to 366 s each on 4 vCPUs (AMD EPYC, Intel Xeon)."]}